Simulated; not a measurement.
{"formula": "YSi2", "space_group": "P6/mmm", "property": "relaxed structure and formation energy", "method": {"name": "r²SCAN", "program": "dft", "known_error": "On alloys and other crystals with few anions or none in our tests, it missed measured formation enthalpies by 0.05 eV per atom and volumes by 1.5% on average."}, "notes": ["A learned potential took the relaxation's first steps, and DFT finished it. No distortion of lower symmetry was looked for, except any that an order of spins or orbitals brings, so the crystal may be unstable against one.", "The hull is built from a list of measured and predicted phases of these elements, in the same method. Most of those were relaxed by a learned potential and then loosely by DFT, which in a few left the potential's cell as it was.", "In our tests the cohesive energies of 22 transition metals missed by 0.4 eV per atom on average, and a compound carries its elements' errors in proportion.", "The states at the Fermi level are averaged over about 0.1 eV.", "The formation energy is relative to hcp Y (ferromagnetic in r²SCAN, unlike the real metal; the moments lower it by about 40 meV per atom) and diamond Si.", "A real form can lie above another if it is made at high pressure or temperature. DFT can also misrank two forms, as r²SCAN puts rutile above anatase, and hcp Co above bcc."], "caution": "Some of these results are doubtful; see the notes after them.", "structure": {"cell": {"a": 4.066, "c": 4.002}, "sites": [["Y", "1a", 0, 0, 0], ["Si", "2d", "1/3", "2/3", 0.5]], "relaxed_in": "r²SCAN", "before_relaxation": {"source": "a calculated one from the Materials Project", "space_group": "P6/mmm", "cell": {"a": 4.075, "c": 3.99}, "sites": [["Y", "1a", 0, 0, 0], ["Si", "2d", "1/3", "2/3", 0.5]]}}, "values": {"formation_energy_eV_per_atom": -0.548, "energy_above_hull_meV_per_atom": 96, "cohesive_energy_eV_per_atom": 5.03, "band_gap_eV": 0.0, "states_at_fermi_level_per_eV_per_atom": 0.61, "unenhanced_sommerfeld_coefficient_mJ_per_K2_per_mol_of_atoms": 1.43, "density_g_per_cm3": 4.2, "volume_Å3_per_atom": 19.1, "magnetic_order": "none", "dimensions_of_bonding": 3, "is_polar": false, "nearest_neighbours_Å": {"Si–Si": 2.35, "Y–Si": 3.08}, "neighbours": {"Y": "12 Si at 3.08 Å", "Si": "3 Si at 2.35 Å and 6 Y at 3.08 Å"}, "lowest_mixture_of_other_formulas": [{"formula": "Y3Si5", "space_group": "P-62c", "share_of_atoms": 0.889, "formation_energy_eV_per_atom": -0.725, "structure_is_from": "our own calculations"}, {"formula": "Si", "share_of_atoms": 0.111}], "energy_above_that_mixture_meV_per_atom": 96}, "measured": ["Measured on YSi2 (phase not stated): band gap 0 eV (metallic, no gap).", "Measured: density 4.265 g/cm³ (hexagonal, X-ray).", "Measured: volume 17.71 Å³/atom (diffraction)."], "notes_on_the_results": {"notes": ["In a separate calculation of its elastic constants at 0 K, a strain lowered the structure's energy, so it came out mechanically unstable. These values are for it undistorted.", "Another structure of this formula, one from the Materials Project in space group I4_1/amd, lies 17 meV per atom below the crystal. That structure has a formation energy of −0.566 eV per atom and 19.2 Å³ per atom, and is listed with 6 atoms in its primitive cell. On its own mesh of k-points, that structure's gap is zero in r²SCAN. The Materials Project or the COD lists a sample in that space group.", "The relaxed crystal is itself among the listed phases, one from the Materials Project, and the Materials Project or the COD lists a sample in its space group.", "No lower state came from starting with parallel or opposed spins."]}, "run_times": {"relaxation_and_ground_state": ["r²SCAN single point, 11 runs: from 1 s (3 atoms, 10×10×10 k-mesh, light settings) to 8 s (6 atoms, 500 k-points, spin-polarised, light settings) on 4 vCPUs (AMD EPYC), summing to 47 s.", "r²SCAN relaxation (3 atoms, 810 k-points, 4 steps): 10 s on 4 vCPUs (AMD EPYC).", "r²SCAN relaxation (3 atoms, 4,352 k-points, 5 steps): 10 s on 16 vCPUs (AMD EPYC).", "r²SCAN single point with band energies (3 atoms, 10×10×10 k-mesh, bands at 278 k-points): 2 s on 4 vCPUs (AMD EPYC).", "Together these used 6.6 vCPU-minutes."]}}